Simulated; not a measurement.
{"step": "SiHOH* → SiOH* + H*", "face": "tetragonal MoSi₂(112)", "about": "Part of a network of reactions for the thermal atomic layer deposition of MoSi2 on itself. The slab was cut from the crystal at rev-vdW-DF2's lattice (a = 3.215, c = 7.867 Å), and is 8.3 Å thick, with its lowest 57% of atoms held and Si outermost. In rev-vdW-DF2 it had the lowest surface energy of 19 endings of 9 low-index faces that aren't polar, each in its smallest cell, at chemical potentials midway between those of the film's equilibria with its two neighbouring solids. In rev-vdW-DF2's tests of this slab with Cl, CO and an adatom, a finer k-mesh than the energies' moved an energy of adsorption by up to 0.02 eV (1.8%), a wider cell (where the site was the same) by 0.03 eV (2.3%), and more held layers by 0.09 eV (7.4%), where the percentages are of those energies' mean size. Its outer atoms shift off their symmetric places, in patterns that lie within 0.02 eV a cell of one another. The film is taken to be this form of the crystal, though it may grow in another, or be amorphous.", "method": "Plane-wave PAW DFT in our DFT code. rev-vdW-DF2 made the structures and vibrations, from starts that learned potentials proposed, and r²SCAN+rVV10, optB88-vdW and RPBE are single points on those structures. optB88-vdW is close kin to rev-vdW-DF2, so their agreement shows little, and RPBE has no dispersion, so it binds large fragments too weakly. A star marks what is adsorbed. Each fragment is alone in its cell on a clean face, where a film that grows is crowded and rough. Energies are electronic, with no zero-point energy unless they say so. The slab is Mo24Si60, with its lowest 48 atoms held, in a cell of 1.24 nm² by 25 Å, with a dipole correction. Its k-mesh is 2×2 shifted for structures and 3×3 for energies, which are extrapolated from a Gaussian smearing of 0.2 eV. Each energy had a search for lower electronic states. rev-vdW-DF2's also tested for a magnet, and the other methods have spin only where it found one. Wavenumbers are with the slab held still, so by the reduced mass the stretch of a bond to one of its atoms is too low, by up to about half where that atom is much the lighter. Reactants and products are each at their lowest found, and apart, from runs that aren't among those timed here. Atoms count as bonded within 1.22 times the sum of their covalent radii plus 0.1 Å, and hollows of different stacking aren't told apart.", "search": "The learned potential PET-MAD began 18 scans and 40 guesses with the bonds half made, and refined the lowest, which it also tried at 24 other places. Another learned potential climbed from 32 copies of the lowest tops. DFT tried 3 of the lowest paths, and a lower one may exist. Moves between sites and conformers are taken to be faster than the step. One calculator jumped between all these structures, which is the likely cause of any warning on its trajectory's energy.", "known_errors": ["Against 15 barriers of small molecules on Ru, Rh, Ir and NiAl, derived from measurements (three are those of functionals that match molecular beams, one of them RPBE), the mean absolute error was 0.41 eV (46% of the mean size) in rev-vdW-DF2, 0.50 (55%) in r²SCAN+rVV10, 0.35 (39%) in optB88-vdW and 0.16 (18%) in RPBE. On average rev-vdW-DF2 put the 7 from the gas 0.56 eV (77%) too low, the 5 splittings on the surface 0.29 eV (31%) too low and the 3 recombinations 0.28 eV (22%) too high. In rev-vdW-DF2, 29 differences between them of over 0.2 eV (0.87 on average) were 58% off, and 86% had the right sign. So rev-vdW-DF2 missed our pass mark (0.2 eV and 25%, with differences under 50% off and 85% right in sign). RPBE met it. Trends between faces are barely tested. No measured case had a halogen, a precursor or a large ligand, or was on Mo or a silicide.", "A random 162 steps were searched again on PET-MAD alone, about three times as hard and from another seed. In rev-vdW-DF2 its top was over 0.1 eV lower (about 14% of a typical barrier) in 24, and that much higher in 11. Only 10 of the lower ones were converged saddles that lead to the products, and those were at most 0.5 eV lower.", "As a test of the program alone, VASP made r²SCAN+rVV10 single points on the same structures for 1099 steps of smaller fragments without spin. Its barriers differed from our DFT code's by a mean 0.004 eV (0.6% of their mean size), and by at most 0.03."], "outcome": "The top is a saddle that was converged on DFT's forces, with a negative curvature along its mode. DFT relaxations from its two sides gave the structures before and after it. Those could stop at 0.05 eV/Å, so either may be a shelf and no true minimum.", "top_above_the_reactants_eV": {"rev-vdW-DF2": 0.67, "r²SCAN+rVV10": 0.68, "optB88-vdW": 0.76, "RPBE": 0.72, "range": "0.09 eV, 13% of their mean size (0.09 eV without RPBE)"}, "reaction_energy_eV": {"rev-vdW-DF2": -0.15, "r²SCAN+rVV10": -0.23, "optB88-vdW": -0.06, "RPBE": -0.2, "range": "0.17 eV, 106% of their mean size (0.17 eV without RPBE)", "signs": "agree"}, "rates": {"about": "By transition-state theory, at kT/h over the highest in free energy of the top and the two sides, with no tunnelling, diffusion or count of equivalent paths. Where two fragments meet, a constant is per site, and is to be multiplied by both coverages. The adsorbate's atoms vibrate harmonically on a rigid slab, with imaginary modes and those under 50 cm⁻¹ raised to that, which understates the entropy of what is loosely bound.", "°C": [200, 300, 400], "forward": {"rev-vdW-DF2_zero_point_change_to_the_top_eV": -0.04, "rev-vdW-DF2_prefactor_over_the_top_at_300_°C_per_s": "3.0e+12", "log10_rate_constant_per_s": {"rev-vdW-DF2": [5.8, 6.9, 7.8], "r²SCAN+rVV10": [5.6, 6.8, 7.7], "optB88-vdW": [4.8, 6.2, 7.1], "RPBE": [5.2, 6.5, 7.4], "range": [1.0, 0.7, 0.7], "range_without_RPBE": [1.0, 0.7, 0.7]}}, "backward": {"rev-vdW-DF2_zero_point_change_to_the_top_eV": -0.01, "rev-vdW-DF2_prefactor_over_the_top_at_300_°C_per_s": "2.5e+12", "log10_rate_constant_per_s": {"rev-vdW-DF2": [3.7, 5.2, 6.3], "r²SCAN+rVV10": [2.7, 4.4, 5.6], "optB88-vdW": [3.7, 5.2, 6.3], "RPBE": [2.7, 4.3, 5.5], "range": [1.0, 0.9, 0.8], "range_without_RPBE": [1.0, 0.8, 0.7]}}}, "in_rev-vdW-DF2": {"apart": {"SiHOH*": "Si to 1 Mo and 1 Si", "H*": "H to 1 Si", "SiOH*": "Si to 1 Mo and 4 Si"}, "along_the_path": {"before": {"eV_against_the_top_on_the_structures_mesh": -0.02, "parting_Si3–H4_Å": 1.52, "bonded": "Si to 1 Mo and 3 Si"}, "top": {"eV_against_the_top_on_the_structures_mesh": 0.0, "parting_Si3–H4_Å": 1.56, "bonded": "Si to 1 Mo and 3 Si"}, "after": {"eV_against_the_top_on_the_structures_mesh": -0.81, "parting_Si3–H4_Å": 3.08, "bonded": "Si to 2 Mo and 4 Si; H to 1 Si"}}, "at_the_top": {"bonds_to_the_slab_Å": {"Si3–Si(s)": [2.5, 2.52, 2.63], "Si3–Mo(s)": [2.73]}, "own_bonds_Å": {"O1–H2": 0.98, "O1–Si3": 1.66, "Si3–H4": 1.56}, "bader_charge_e": -0.1, "bader_charges_e": {"O1": -1.38, "H2": 0.56, "Si3": 1.35, "H4": -0.62}, "work_function_eV": {"clean": 4.58, "with_it": 4.68}, "d_band_centre_of_the_bonded_atoms_when_clean_eV": -0.28, "largest_move_of_a_slab_atom_Å": 0.55, "wavenumbers_cm-1": "69i 126 148 194 240 313 606 717 803 877 1723 3581", "structure_Å": "O1 0.00 0.00 2.01; H2 -0.27 0.91 1.76; Si3 0.18 -1.04 0.73; H4 0.36 -2.34 1.58; Si(s) -0.21 -0.28 -1.75; Mo(s) 2.20 -1.06 -1.10; Si(s) -1.82 -1.98 -0.44; Si(s) 1.21 -3.16 -0.18"}}, "doubts": ["Some of these results are doubtful; see the notes after them."], "notes_on_the_results": {"doubts": ["SiOH* moves distant atoms of the slab by up to 0.43 Å, so its energy may include a change of the face itself."]}, "run_times": ["a search for a fragment's poses with the learned potential PET-MAD (88 atoms): 257 s on 16 vCPUs (AMD EPYC).", "a search for a step's saddles with the learned potential PET-MAD (88 atoms): 1,477 s on 16 vCPUs (AMD EPYC).", "rev-vdW-DF2 search for a saddle and its ends in our DFT code, with the learned potential PET-MAD choosing the steps (88 atoms): 685 s on 16 vCPUs (AMD EPYC).", "rev-vdW-DF2 relaxation of a slab in our DFT code (84 atoms): 23 s on 16 vCPUs (AMD EPYC).", "rev-vdW-DF2 single point on a slab in our DFT code, with a search for lower electronic states, 3 runs (84 to 88 atoms): 16 to 252 s each on 16 vCPUs (AMD EPYC).", "r²SCAN+rVV10 single point on a slab in our DFT code, with a search for lower electronic states, 2 runs (84 to 88 atoms): 92 to 114 s each on 16 vCPUs (AMD EPYC).", "optB88-vdW single point on a slab in our DFT code, with a search for lower electronic states, 2 runs (84 to 88 atoms): 29 to 47 s each on 16 vCPUs (AMD EPYC).", "RPBE single point on a slab in our DFT code, with a search for lower electronic states, 2 runs (84 to 88 atoms): 38 to 41 s each on 16 vCPUs (AMD EPYC).", "searches for saddles and their ends with a learned potential, and not DFT (88 atoms): 24 s on one shared H100.", "rev-vdW-DF2 force constants of an adsorbate by finite differences in our DFT code (88 atoms): 331 s on 16 vCPUs (AMD EPYC)."]}